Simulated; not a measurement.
{"film": "amorphous In–Ga–Zn oxide (In:Ga:Zn = 2:3:1)", "defect": "one added H", "method": "Plane-wave PAW DFT in VASP 6.6.1, with the potentials In_d, Ga_d_GW, Zn, O and H, at 450 eV, in a periodic amorphous cell of about 72 metal atoms, made self-consistent at the one k-point (¼, ¼, ¼). Each run begins with a rough one in PBEsol, which in a charged cell gives a BRMIX warning, as it starts from neutral atoms. Every run is a single point at a structure that r²SCAN relaxed in our DFT code, in a cell that a learned potential had quenched. A defect's structure is a minimum from a search about one site. It needn't be the lowest there, nor its charge the stable one. The cell has one defect for about 100 O, and a uniform background cancels any charge. Its O are matched to the perfect film's by the least movement, which also names any vacant site, and a distance from the defect is from the nearest of that site and its H. r²SCAN and LAK are meta-GGAs, and HSE06 is a screened hybrid. A quadrupole coupling, as NMR sees it, is C_Q = eQV_zz/h, where V_zz is the largest principal value in size of the electric field gradient at the nucleus, with the atoms at rest and no spin. η is that tensor's asymmetry, from 0 to 1, and near 1 the sign of C_Q means little. Q is 2.85783 for ²H, −25.58 for ¹⁷O, 772 for ¹¹⁵In, 107 for ⁷¹Ga and 122 for ⁶⁷Zn, in mb (Pyykkö, Mol. Phys. 116, 1328, 2018), the last good to 8%. The cores are frozen, so their polarisation is left out. The atoms described are any H, any hydroxyl's O, the nearest metal to any H on metal and, where electrons are trapped, the nearby metal or pair of metals whose spheres gain most s electrons in r²SCAN. Beside an H, those must also match the metals that hold the electrons in our DFT code. If that leaves no O or no metal, the most changed one is added, which is that within 4 Å whose 1s level the defect moves most, up or down. In, Ga and Zn count as bonded to O within 2.65, 2.35 and 2.5 Å, and to H within 2.45, 2.2 and 2.25, and H to O within 1.3.", "film's_making": "The film is modelled by 8 cubic, periodic and stoichiometric cells of 174 atoms, with no surface and no hydrogen of their own. A learned potential cooled each from a melt, at 10 K/ps from 1,900 to 700 K, at no pressure. r²SCAN relaxed the cells to zero pressure, though a cube keeps a shear stress of about 1 GPa, and aged them: it put a vacancy (neutral, and +2) or a proton at each O, or a hydride beside each metal atom, relaxed, undid that and relaxed again, and kept any form that was over 0.04 eV lower with no O–O or metal–metal bond. A wider search can still find lower ones. A sputtered or ALD film isn't made so, and its structure may differ.", "known_errors": "Against PySCF's r²SCAN with all electrons in 11 small molecules, the gradients at In, Ga and Zn were on average 10 to 12% too small with the usual potentials, and 2 to 4% with semicore ones, which free the next s and p shells. With either they were about 4% too small at O, and 3% too large at H. In four cells of amorphous InGaZnO₄, semicore potentials raised In's by 10%, Ga's by 9% and Zn's by 4%. No value here is corrected for that. In five defects' cells with the usual potentials, a cutoff of 600 eV or four k-points moved an element's in r²SCAN by under 1% on average. No larger cell was tried, and no second code has repeated a film.", "lab_check": "Against seven measured couplings of Zn, Ga and O in crystalline oxides and hydroxides, r²SCAN's median miss was 20%, which misses our bar of 15%, LAK's 20% and HSE06's 18%. r²SCAN's were 20 to 26% too small at three Ga, 43% at the one Zn, and up to 17% too large at three O. With semicore potentials, which we tried afterwards, its median miss was 18%. We found none at In or H, or in a film.", "series": "Quadrupole couplings: added H atoms in amorphous In–Ga–Zn oxide (In:Ga:Zn = 2:3:1)", "cell": {"name": "cell 1, site 162", "atoms_with_no_defect": "In24 Ga36 Zn12 O102", "side_Å": 13.03, "film's_density_g/cm³": 5.81}, "charge": "−1", "hydrogen_is": "H on metal", "atoms_within_4_Å_of_the_defect_or_described_below,_by_their_numbers_in_this_cell,_xyz_in_Å": "H 174: 0.00 0.00 0.00; In 17: 0.24 1.75 -0.28; Ga 43: 0.69 -1.68 0.27; O 166: 1.14 -1.35 -1.52; O 128: -0.50 -1.60 1.69; O 106: -1.94 1.47 -0.75; O 134: -1.01 1.28 1.99; O 144: 2.35 1.06 -0.38; Zn 66: -2.29 -0.22 -1.68; O 162: 2.37 -1.35 1.07; Ga 38: -0.41 -0.23 2.94; In 11: -2.77 0.69 1.10; Ga 27: 2.80 -0.51 -1.34; O 117: -3.00 -1.05 -0.04; O 74: 0.49 3.33 1.11; O 163: -1.59 -1.54 -2.78; O 158: 0.75 3.00 -1.88; O 126: 1.36 0.36 3.38; O 110: 1.22 -3.52 0.22; In 13: -2.46 -2.47 1.38; In 4: 0.36 -1.35 -3.51; Ga 37: 2.84 -0.44 2.58; O 111: 0.20 0.79 -3.81", "about_this_form": ["This form came from a search for H on metal, which usually isn't the lowest at this charge: in r²SCAN a hydroxyl beside a metal–metal bond is often lower."], "nuclei": [{"nucleus": "²H of atom 174", "is": "an H on metal", "neighbours_(and_how_many_O_each_metal_has)": "In at 1.79 Å (5 O), Ga at 1.83 Å (4 O); nearest O at 2.33 and 2.38 Å", "C_Q_MHz": {"r²SCAN": 0.075, "LAK": 0.077, "HSE06": 0.078}, "η": {"r²SCAN": 0.15, "LAK": 0.15, "HSE06": 0.15}}, {"nucleus": "¹⁷O of atom 166", "is": "the most changed O within 4 Å", "neighbours_(and_how_many_O_each_metal_has)": "Ga at 1.87 Å (5 O), Ga at 1.87 Å (4 O), In at 2.14 Å (6 O)", "from_the_defect_Å": 2.33, "in_the_perfect_film": "Ga at 1.84 Å (4 O), Ga at 1.90 Å (5 O), In at 2.27 Å (6 O)", "moved_from_there_Å": 0.48, "in_the_perfect_film_in_r²SCAN": {"C_Q_MHz": 4.29, "η": 0.63}, "C_Q_MHz": {"r²SCAN": 6.54, "LAK": 6.21, "HSE06": 6.72}, "η": {"r²SCAN": 0.19, "LAK": 0.17, "HSE06": 0.2}}, {"nucleus": "¹¹⁵In of atom 17", "is": "the nearest metal to an H on metal", "neighbours": "O at 2.10, 2.12, 2.22, 2.25 and 2.64 Å; H at 1.79 Å; nearest metal Ga at 3.25 Å", "from_the_defect_Å": 1.79, "in_the_perfect_film": "O at 2.09, 2.12, 2.13, 2.15 and 2.36 Å; nearest metal Ga at 3.18 Å", "moved_from_there_Å": 0.1, "in_the_perfect_film_in_r²SCAN": {"C_Q_MHz": 155, "η": 0.61}, "C_Q_MHz": {"r²SCAN": -295, "LAK": -293, "HSE06": -309}, "η": {"r²SCAN": 0.17, "LAK": 0.17, "HSE06": 0.17}}], "other_atoms_within_4_Å": {"columns": "the atom (and its neighbours), its distance from the defect in Å, C_Q in MHz in the perfect film in r²SCAN, the same here in r²SCAN, LAK and HSE06, and η here in r²SCAN", "rows": ["Ga 43 (4 O and 1 H, was 4 O) 1.83 18.4 19.3 19.5 -20.1 0.96", "O 128 (InGa2) 2.38 5.62 5.95 5.62 6.14 0.64", "O 106 (In2Zn2) 2.55 -1.96 1.23 1.24 1.22 0.58", "O 134 (In2Ga2) 2.58 2.44 4.71 4.47 4.87 0.52", "O 144 (InGa2) 2.61 5.42 5.03 4.77 5.20 0.25", "Zn 66 (4 O) 2.85 -26.4 -27.1 -27.4 -28.7 0.62", "O 162 (InGa2) 2.93 3.70 3.65 3.40 3.82 0.83", "Ga 38 (4 O) 2.98 -24.1 -19.9 -19.9 -20.6 0.92", "In 11 (5 O) 3.06 -144 137 135 143 0.90", "Ga 27 (5 O) 3.15 11.0 -14.3 -14.4 -14.8 0.95", "O 117 (In2Zn2) 3.18 2.70 2.55 2.32 2.74 0.69", "O 74 (InGa2) 3.55 4.63 5.04 4.69 5.27 0.39", "O 163 (In2Zn) 3.56 3.13 3.18 2.86 3.42 0.52", "O 158 (In3) 3.62 5.57 5.53 5.09 5.83 0.09", "O 126 (Ga3) 3.66 5.08 5.09 4.76 5.31 0.68", "O 110 (InGa2) 3.73 4.93 5.27 4.81 5.52 0.31", "In 13 (6 O) 3.75 -237 -227 -227 -238 0.81", "In 4 (6 O) 3.78 -184 190 189 198 0.26", "Ga 37 (4 O) 3.87 7.6 6.2 6.2 6.4 0.35", "O 111 (In3) 3.90 5.44 5.36 4.86 5.71 0.83"]}, "run_times": ["r²SCAN ground state, with core levels and field gradients, in VASP, 2 runs (174 to 175 atoms): 530 to 1,244 s each on 16 vCPUs (AMD EPYC, Intel Xeon).", "LAK ground state, with core levels and field gradients, in VASP (175 atoms): 688 s on 16 vCPUs (Intel Xeon).", "HSE06 ground state, with core levels and field gradients, in VASP (175 atoms): 2,417 s on 16 vCPUs (AMD EPYC)."]}